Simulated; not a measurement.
{"formula": "FeRu2(CO)6Cl6·8H2O", "space_group": "P-1", "property": "Bader charges", "method": {"name": "r²SCAN+U+rVV10 (U = 2.5 eV on Fe), with Bader's analysis of the density", "program": "our DFT code", "known_error": "In our tests on over 100 crystals, our DFT code's and VASP's mean charges of an element differed by 0.01 e in the median, and by about 0.3 e at most, in perchlorates, where our DFT code's match a calculation with all the electrons."}, "notes": ["Sites are numbered by element in the order of the structure's list, and are given only where an element's atoms differ by 0.05 e or more.", "A Bader charge is not an oxidation state: in a salt it's usually smaller, and in an alloy it also counts how the atoms share the space.", "Our own script averages the atoms' charges, and gives any maximum of the density on a bond between two like atoms of a non-metal or metalloid to those atoms.", "The remaining notes are on the crystal's structure and ground state.", "In our tests on oxides, the gap in r²SCAN with a U missed measured ones by 0.5 eV on average, and was about as often too wide as too narrow.", "r²SCAN+U+rVV10 can choose the wrong magnetic order, or give one to a crystal that really has none."], "caution": "The crystal's structure or ground state is in some doubt; see the notes after the results.", "structure": {"cell": {"a": 6.123, "b": 7.074, "c": 14.734, "alpha": 90.68, "beta": 99.04, "gamma": 115.61}, "sites": [["Fe", "1a", 0, 0, 0], ["Ru", "2i", 0.25, 0.3838, 0.6709], ["H", "2i", 0.046, 0.0345, 0.185], ["H", "2i", 0.0936, 0.5039, 0.1295], ["H", "2i", 0.236, 0.7475, 0.025], ["H", "2i", 0.283, 0.404, 0.0262], ["H", "2i", 0.3329, 0.8702, 0.939], ["H", "2i", 0.3127, 0.1696, 0.1682], ["H", "2i", 0.2726, 0.3528, 0.922], ["H", "2i", 0.3728, 0.6531, 0.1501], ["C", "2i", 0.0949, 0.7829, 0.3411], ["C", "2i", 0.2139, 0.5959, 0.6037], ["C", "2i", 0.2635, 0.2409, 0.5656], ["O", "2i", 0.1594, 0.0476, 0.1432], ["O", "2i", 0.1917, 0.7224, 0.5616], ["O", "2i", 0.2362, 0.5721, 0.0998], ["O", "2i", 0.2256, 0.8522, 0.9828], ["O", "2i", 0.2777, 0.2962, 0.9818], ["O", "2i", 0.2791, 0.1557, 0.5028], ["O", "2i", 0.2991, 0.8927, 0.351], ["Cl", "2i", 0.2728, 0.5747, 0.8145], ["Cl", "2i", 0.3015, 0.1138, 0.7621], ["Cl", "2i", 0.307, 0.4201, 0.3123]], "relaxed_in": "r²SCAN+U+rVV10 (U = 2.5 eV on Fe)", "starting_structure": "a measured one from the Crystallography Open Database"}, "values": {"mean_charges_e": {"Fe": 1.57, "Ru": 1.16, "H": 0.62, "C": 1.12, "O": -1.21, "Cl": -0.6}, "charges_of_unlike_sites_e": {"O1": -1.24, "O2": -1.17, "O3": -1.23, "O4": -1.27, "O5": -1.25, "O6": -1.16, "O7": -1.15}, "mean_basin_volumes_Å3": {"Fe": 9.6, "Ru": 12.8, "H": 2.1, "C": 9.4, "O": 18.2, "Cl": 30.6}}, "ground_state": {"method": "r²SCAN+U+rVV10", "program": "our DFT code", "energy_above_hull_meV_per_atom": 20, "magnetic_order": "ferromagnetic", "kind_of_order_is_decided_in_this_method": false}, "notes_on_the_results": {"notes": ["The remaining notes are on the crystal's structure and ground state.", "The magnetic order is undecided, since the lowest states are too close to rank with confidence."]}, "run_times": {"this_property": ["Our DFT code, r²SCAN+U+rVV10 single point with Bader charges (45 atoms, 96 k-points, spin-polarised): 2.3 min on 16 vCPUs (Intel Xeon)."]}}